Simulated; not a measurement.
{"formula": "Ba2YPd3Sb4", "space_group": "P-4m2", "property": "plasma frequency and Fermi velocity", "method": {"name": "r²SCAN+rVV10", "program": "The DFT code and BoltzTraP2 26.3.1", "known_error": "In our tests on 28 metals, its plasma frequencies missed the measured ones by 13% in the median and were mostly too high, most of all in the magnets Fe and FeSn, at 1.7 and 2.6 times the measured."}, "notes": ["BoltzTraP2 interpolated the bands from 1260 irreducible k-points. The sums over the Fermi surface are at 300 K, without spin–orbit coupling. The plasma frequency is Drude's, unscreened. All electrons are taken to have one mean free path λ, which isn't calculated. Correlations that make electrons heavier are left out."], "values": {"plasma_frequency_eV": 2.64, "rms_fermi_velocity_1e5_m_per_s": 4.4, "resistivity_times_mean_free_path_1e-16_ohm_m2": 38.5, "lowest_plasma_frequency_eV": 1.16, "highest_plasma_frequency_eV": 3.12, "resistivity_times_mean_free_path_along_best_axis_1e-16_ohm_m2": 28.8, "resistivity_times_mean_free_path_along_worst_axis_1e-16_ohm_m2": 116}, "structure": {"cell": {"a": 4.732, "c": 11.725}, "sites": [["Ba", "2g", 0, 0.5, 0.2668], ["Y", "1a", 0, 0, 0], ["Pd", "1b", 0.5, 0.5, 0], ["Pd", "2g", 0, 0.5, 0.6122], ["Sb", "1c", 0.5, 0.5, 0.5], ["Sb", "1d", 0, 0, 0.5], ["Sb", "2g", 0, 0.5, 0.8486]], "relaxed_in": "r²SCAN+rVV10", "starting_structure": "a calculated one from the Alexandria database"}, "ground_state": {"method": "r²SCAN+rVV10", "program": "dft", "energy_above_hull_meV_per_atom": 77, "magnetic_order": "none"}, "notes_on_the_results": {"notes": ["The plasma frequency is 3.12 eV in the ab plane and 1.16 along c, with a root mean square of 2.64. On their own k-mesh, these sums have 0.36 states per eV and atom at the Fermi level.", "The resistivity times λ is 28.8 × 10⁻¹⁶ Ω m² in the ab plane and 116 along c, with a harmonic mean of 38.5."]}, "run_times": {"this_property": ["r²SCAN+rVV10 single point with band energies, 9 runs (10 atoms, 196 k-points): from 13 s (bands at 40 k-points) to 54 s (bands at 1,260 k-points) on 16 vCPUs, summing to 5.1 min.", "BoltzTraP2, band interpolation and Boltzmann transport, 5 runs (10 atoms): from 3 s (6 bands, 90 irreducible k-points) to 13 s (6 bands, 1,260 irreducible k-points) on 4 vCPUs (AMD EPYC), summing to 30 s.", "Together these used 83 vCPU-minutes."]}}